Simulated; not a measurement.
{"material": "amorphous Zn₅₁In₃₃Mg₁₆ oxide", "nominal_atomic_percent": {"In": 15.24, "Mg": 7.39, "O": 53.81, "Zn": 23.56}, "how_its_cells_were_made": "The learned potential PET-MAD-S 1.6 cooled 6 melts of about 101 atoms (starting temperature 2700 to 3200 K) at 60 to 71 K/ps, with its pressure corrected to DFT's, to 45% of their starting temperature, and then to 300 K in a few ps. VASP, in r²SCAN+rVV10 without spin, then relaxed each glass's atoms and volume at 0 K. Springs kept the hot anions from pairing. So fast a quench leaves more disorder than a real glass has, and the composition may really crystallise or unmix.", "cell": "Number 2 of 6. One cell's values scatter about the glass's.", "atoms_in_the_cell": {"In": 14, "Mg": 8, "O": 52, "Zn": 23}, "structure": {"method": "A learned potential's quench, last relaxed in r²SCAN+rVV10 by our DFT code.", "cubic_cell_side_angstrom": 10.799, "positions_angstrom": {"In": [[6.63, 10.59, 8.81], [8.27, 7.63, 3.85], [5.8, 8.58, 6.36], [8.57, 10.48, 6.02], [1.46, 7.56, 8.63], [6.37, 10.72, 3.67], [1.89, 0.82, 9.24], [6.57, 9.34, 0.87], [7.59, 5.44, 0.17], [6.76, 3.09, 8.83], [9.77, 2.55, 7.59], [1.27, 0.92, 2.1], [10.26, 2.67, 0.05], [10.36, 4.98, 2.49]], "Mg": [[10.49, 6.02, 10.14], [1.15, 5.22, 6.44], [9.16, 7.64, 6.63], [8.77, 8.66, 9.15], [1.28, 1.21, 5.72], [6.84, 5.17, 6.86], [9.51, 10.56, 1.01], [4.43, 1.06, 0.85]], "O": [[5.52, 3.39, 7.07], [7.46, 0.93, 7.3], [0.3, 1.46, 3.9], [8.84, 7.11, 10.31], [2.06, 7.03, 6.55], [7.02, 5.3, 8.86], [4.2, 9.3, 5.08], [2.08, 8.21, 3.36], [9.0, 1.61, 1.47], [10.33, 8.29, 8.03], [1.44, 10.05, 5.48], [7.75, 8.87, 7.45], [0.03, 3.62, 6.11], [4.17, 2.82, 1.78], [5.49, 6.66, 7.0], [9.68, 4.7, 0.5], [5.2, 8.63, 2.3], [1.24, 7.1, 0.08], [6.12, 0.46, 1.7], [5.43, 6.06, 0.2], [8.06, 3.56, 6.67], [0.74, 2.63, 9.04], [4.94, 9.99, 7.64], [3.43, 0.08, 10.36], [9.05, 3.88, 3.56], [8.25, 9.28, 2.18], [2.8, 4.5, 7.25], [0.99, 5.25, 4.21], [7.95, 1.05, 4.52], [5.2, 1.2, 4.89], [0.89, 3.29, 1.84], [2.7, 2.57, 4.88], [7.03, 9.11, 4.79], [6.73, 3.59, 0.33], [5.97, 1.42, 9.94], [8.75, 2.61, 9.37], [0.57, 5.61, 8.48], [3.23, 0.41, 2.52], [3.5, 5.82, 2.08], [9.65, 8.8, 5.12], [2.69, 1.27, 7.24], [1.89, 9.6, 8.53], [7.37, 6.55, 2.18], [8.23, 10.11, 10.31], [10.34, 0.67, 6.81], [5.86, 8.75, 9.83], [0.47, 0.78, 0.16], [3.08, 4.41, 10.46], [3.56, 7.26, 9.12], [10.17, 7.06, 2.59], [8.25, 6.26, 5.59], [0.2, 9.84, 2.16]], "Zn": [[3.68, 2.92, 6.63], [0.94, 8.12, 1.66], [5.68, 6.85, 9.18], [2.52, 8.47, 5.46], [5.35, 6.73, 2.04], [4.9, 4.1, 0.42], [9.22, 1.97, 3.39], [3.71, 6.14, 7.32], [9.14, 4.47, 5.35], [0.49, 9.8, 7.18], [3.64, 9.41, 3.1], [1.92, 4.16, 8.95], [2.63, 3.99, 1.56], [3.19, 6.37, 0.08], [3.88, 9.35, 9.24], [7.26, 1.77, 0.67], [6.7, 2.16, 5.93], [0.3, 9.46, 4.03], [1.02, 3.31, 4.27], [2.3, 6.32, 3.44], [8.92, 7.72, 1.28], [3.98, 0.18, 6.23], [3.96, 2.01, 3.56]]}}, "density": {"method": "The volume that VASP's r²SCAN+rVV10 gave after the learned potential's quench.", "known_error": "It was 4% from the measured density (root mean square) in 45 oxide glasses and dense films.", "g_per_cm3": 5.46}, "thermal_conductivity": {"method": "Calculated by the harmonic theory of Allen and Feldman, in r²SCAN+rVV10 without spin, by our plane-wave PAW DFT code. That relaxed the cell's atoms again at its volume, to 0.003 eV/Å, and found its force constants by perturbation theory, at 500 eV and Γ. They were interpolated to 4×4×4 wavevectors, with the long-ranged forces of the Born charges. A mode's diffusivity sums its couplings to the others by the heat flux, and we gave that sum's delta function a Gaussian's standard deviation of 1 meV, which is four spacings of the lower half of the modes. The modes have Bose–Einstein statistics, and the structure is frozen at every temperature. Anharmonicity, the long free paths of sound waves, any electrons' heat and a film's interfaces are left out.", "known_error": "It usually reads low, and it failed its check on films. For about 55 bulk oxide glasses at room temperature, it gave a median 0.8 of the measured value, and 0.65 to 1.1 for eight in ten. About a quarter of those were measured as diffusivities, which we multiplied by our own heat capacities. For 19 oxide and nitride films the median was 0.8 too, but that range was 0.5 to 1.6, and it predicted the changes between one laboratory's films no better than assuming none. In–Zn and In–Ga–Zn oxides read 0.45 to 0.75, and no oxide of Hf or Zr could be checked. Other temperatures are nearly unchecked, and the cold values can be much lower still, as Si₃N₄'s was at 100 K.", "at_300_k_w_per_m_k": 0.745, "along_x_y_and_z_at_300_k_w_per_m_k": [0.758, 0.747, 0.729], "by_temperature_w_per_m_k": {"100 K": 0.414, "150 K": 0.547, "200 K": 0.639, "250 K": 0.702, "300 K": 0.745, "400 K": 0.796, "500 K": 0.824, "600 K": 0.84}}, "dielectric_response": {"method": "Perturbation theory in r²SCAN+rVV10 by our DFT code, on a shifted 2×2×2 mesh, with the ions' part from the harmonic modes at Γ. One soft mode can dominate that part in a cell.", "known_error": "These weren't themselves checked against measurements. In 356 oxide cells both constants were a median 2% above those of a method in VASP, whose static constant erred by about 25% against measured oxides. That one was 1.6 to 1.8 times too high for five of nine films with much La or Zr, and only 0.4 to 0.6 of the four highest measured constants, those of Nb₂O₅, SrTa₂O₆, LaLuO₃ and a bismuth borate.", "electronic_dielectric_constant": 4.07, "static_dielectric_constant": 12.6, "mean_born_charges_e": {"In": 3.13, "Mg": 1.99, "O": -2.05, "Zn": 2.03}}, "run_times": ["r²SCAN+rVV10 relaxation, perturbation theory with a field and Allen–Feldman sums in our DFT code (97 atoms): 587 s on 16 vCPUs (AMD EPYC)."]}